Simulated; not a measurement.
{"formula": "Ti4CuAuN2", "space_group": "P-6m2", "property": "optical response and colour of a metal", "method": {"name": "r²SCAN", "program": "dft", "known_error": "In our tests on 21 metals, its reflectance near 633 nm missed the measured one by 4 percentage points in the median, but by 19 to 28 in copper, TiN and AuAl₂, and in an earlier test by 38 in VN."}, "notes": ["The spectrum is that of independent particles, without local fields or spin–orbit coupling. The free electrons' damping isn't calculated, but taken as 0.1 eV. The transitions between bands are smeared by 0.1 eV, and their lifetimes, which would smooth peaks and dips, are left out.", "A reflectance is a flat surface's at normal incidence, and the colour is that of its mirror reflection in daylight. They and ε are means over polarisations. The film is free-standing and has that mean ε, and the sunlight is AM1.5G. The sphere is far smaller than the wavelength, and a value for a range is a mean over photon energy.", "The lowest plasmon is taken as the first energy at which ε₁ rises through zero with an ε₂ under 2, or under 5 if that zero is sharp. The strongest peak of energy loss can lie far higher. Over 8 eV ε₁ often grazes zero, so the plasmon can be many eV wide, and another zero could have counted. Its energy hasn't been tested against measurement."], "values": {"unscreened_plasma_energy_of_free_electrons_eV": 2.79, "least_unscreened_plasma_energy_over_polarisations_eV": 1.59, "polarisation_of_plasmon_and_onset": "across c", "lowest_plasmon_eV": 13.29, "interband_onset_eV": null, "reflectance_percent": {"450 nm": 50, "550 nm": 51, "633 nm": 52, "650 nm": 51}, "permittivity_at_633_nm": {"ε1": 0.74, "ε2": 18}, "interband_ε2": {"0.5 eV": 65, "0.75 eV": 60, "1 eV": 49, "1.25 eV": 33, "1.5 eV": 25, "2 eV": 18, "3 eV": 14, "5 eV": 9.1}, "colour_CIELAB": {"L*": 77, "a*": -1, "b*": 1, "C*": 2}, "sunlight_absorbed_by_an_opaque_piece_percent": 42, "daylight_through_a_10_nm_film_percent": 24, "width_of_hyperbolic_range_eV": 0.0, "absorption_of_a_small_sphere_in_water_um2_per_um3": {"400 to 700 nm": 16, "700 to 1350 nm": 5.1}, "mean_interband_ε2_from_800_to_2500_nm": 46}, "structure": {"cell": {"a": 2.993, "c": 13.263}, "sites": [["Ti", "2g", 0, 0, 0.33], ["Ti", "2h", "1/3", "2/3", 0.157], ["Cu", "1a", 0, 0, 0], ["Au", "1d", "1/3", "2/3", 0.5], ["N", "2i", "2/3", "1/3", 0.2441]], "relaxed_in": "r²SCAN", "starting_structure": "a calculated one from the Open Quantum Materials Database"}, "ground_state": {"method": "r²SCAN", "program": "dft", "energy_above_hull_meV_per_atom": 103, "magnetic_order": "none"}, "notes_on_the_results": {"notes": ["The free electrons' plasma energy is 2.79 eV (3.2 across c and 1.6 along c). The plasmon is given for light polarised across c, where the crystal conducts best. That polarisation's ε₁ first rises through zero at 0.50 eV, but with an ε₂ of 66 that is too damped to count as a plasmon. The lowest zero that is sharp, or has little loss, is the plasmon at 13.29 eV.", "Up to 8 eV, the mean ε₂ of the transitions between bands has a local peak of 11 at 4.8 eV. For light polarised across c, the ε₂ of the transitions between bands is already over 1 at 0.3 eV, the lowest energy that is looked at, so no onset is given. A clear window, in which it stays under 1 just above the plasmon, is looked for only where the plasmon lies under 5 eV.", "At 633 nm, by axis, ε is 1.6 + 19i across c and −0.97 + 17i along c.", "Between 0.5 and 5 eV, a small sphere of it in water absorbs with its most prominent peak at 3.92 eV, where its cross-section for each volume is 52 μm² per μm³ and ε is −1.5 + 6.4i for the polarisation that absorbs most. The sphere's plasmon needs ε₁ near −3.5 and a small ε₂.", "From 2.38 eV to 4.02 eV, ε₁ is negative for one polarisation and positive for another, and that is the widest of several such stretches. But to count as hyperbolic it has to be larger in size than ε₂ in both, and no such range is 0.05 eV wide. Within that stretch it comes nearest at 3.64 eV, where ε is −3.4 + 8.6i across c and 2.5 + 8.6i along c."]}, "run_times": {"this_property": ["r²SCAN single point with independent-particle optics (8 atoms, 900 k-points, 102 bands, k·p interpolation between the k-points): 1.8 min on 4 vCPUs (Intel Xeon)."]}}